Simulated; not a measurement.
{"series": "A free film of a compound in the phase antipolar orthorhombic (Pbca) with (001) faces, 6 layers of cations thick, at its crystal's own lattice, bare, doped with 1 × (2 La for the host's cation and 1 O vacancy) in the cell", "what_changes": "the compound", "about": "These values are gathered from the members' own records, and the series may have further members that aren't given here. A pair of members is compared in the methods that have both. The methods disagree on it if two put it in opposite orders, each by more than any stated margin, and it's otherwise too close to tell if one is within that margin. Signs are counted likewise. A percentage is null where the mean size is within the margin. Agreement between methods doesn't show that they're right.", "quantities": [{"quantity": "the segregation energy from the middle to the top layer, in eV for each atom of the first-named dopant", "methods_and_checks": ["Single points, in VASP unless another code is named, on r²SCAN+rVV10 structures that the learned potential PET-MAD searched, at 0 K with static nuclei. One-shot HSE06 is HSE06's energy and levels on r²SCAN+rVV10's orbitals, without self-consistency. Each member is in the lowest form that was found to keep its phase and its dopants' depth, and their sites in those needn't be alike. r²SCAN+rVV10's segregation energies, against 4 estimated from annealed surfaces (Y in ZrO2 and Al2O3, Ca in MgO and Mg in Al2O3): 143% off on average (our mark is 50%), and 3 are too large in size; 4 of 4 have the right sign. This missed our marks. Their trends across dopants, and the solution energies, are unchecked. A search with twice the effort, from another seed, found a lower form, by over 0.05 eV a cell, in 3 of 35 of the dopants' depths that keep their phase. The largest gain was 1.05 eV a cell, or 70% of their mean solution energy."], "members": [{"member": "HfO2", "note": "Its record lists doubts. Both faces are grooved, as each outer plane has only half of its cations, in ridges. The layers here are equal groups of cations in order of height, so the top one is the ridge and half of the plane under it, and the second has the rest of that plane and half of the next. The middle has that one's other half, so a dopant there can lie as near a face as one in the second layer. Depths count from halfway up the ridge.", "r²SCAN+rVV10": -1.258, "r²SCAN": -1.191, "PBEsol": -1.107, "LDA": -1.201, "one-shot HSE06": -1.128}, {"member": "ZrO2", "note": "Its record lists doubts. With the dopants in the top layer, a film of the same atoms with flat faces lies 0.39 eV a cell lower in r²SCAN+rVV10, so the values there hold only while the faces stay grooved. With the dopants in the second layer, a film of the same atoms with flat faces lies 0.69 eV a cell lower in r²SCAN+rVV10, so the values there hold only while the faces stay grooved. Both faces are grooved, as each outer plane has only half of its cations, in ridges. The layers here are equal groups of cations in order of height, so the top one is the ridge and half of the plane under it, and the second has the rest of that plane and half of the next. The middle has that one's other half, so a dopant there can lie as near a face as one in the second layer. Depths count from halfway up the ridge.", "r²SCAN+rVV10": -0.99, "r²SCAN": -0.925, "PBEsol": -0.83, "LDA": -0.92, "one-shot HSE06": -0.865}, {"member": "Hf0.5Zr0.5O2", "note": "Its record lists doubts. With the dopants in the top layer, a film of the same atoms with flat faces lies 0.54 eV a cell lower in r²SCAN+rVV10, so the values there hold only while the faces stay grooved. With the dopants in the second layer, a film of the same atoms with flat faces lies 0.6 eV a cell lower in r²SCAN+rVV10, so the values there hold only while the faces stay grooved. Both faces are grooved, as each outer plane has only half of its cations, in ridges. The layers here are equal groups of cations in order of height, so the top one is the ridge and half of the plane under it, and the second has the rest of that plane and half of the next. The middle has that one's other half, so a dopant there can lie as near a face as one in the second layer. Depths count from halfway up the ridge.", "r²SCAN+rVV10": -1.116, "r²SCAN": -1.042, "PBEsol": -0.949, "LDA": -1.023, "one-shot HSE06": -0.964}], "agreement": {"margin": 0.03, "all methods": {"on_each_member's_sign": {"agree": 3, "disagree": 0}, "on_each_pair's_order": {"agree": 3, "disagree": 0}}, "r²SCAN against r²SCAN+rVV10": {"on_each_member's_sign": {"agree": 3, "disagree": 0}, "on_each_pair's_order": {"agree": 3, "disagree": 0}, "mean_difference": 0.0687, "mean_absolute_difference_as_percent_of_the_mean_size": 6.1, "mean_absolute_difference_in_changes_between_members_as_percent_of_their_mean_size": 3.4}, "PBEsol against r²SCAN+rVV10": {"on_each_member's_sign": {"agree": 3, "disagree": 0}, "on_each_pair's_order": {"agree": 3, "disagree": 0}, "mean_difference": 0.159, "mean_absolute_difference_as_percent_of_the_mean_size": 14.2, "mean_absolute_difference_in_changes_between_members_as_percent_of_their_mean_size": 6.0}, "LDA against r²SCAN+rVV10": {"on_each_member's_sign": {"agree": 3, "disagree": 0}, "on_each_pair's_order": {"agree": 3, "disagree": 0}, "mean_difference": 0.0733, "mean_absolute_difference_as_percent_of_the_mean_size": 6.5, "mean_absolute_difference_in_changes_between_members_as_percent_of_their_mean_size": 13.4}, "one-shot HSE06 against r²SCAN+rVV10": {"on_each_member's_sign": {"agree": 3, "disagree": 0}, "on_each_pair's_order": {"agree": 3, "disagree": 0}, "mean_difference": 0.136, "mean_absolute_difference_as_percent_of_the_mean_size": 12.1, "mean_absolute_difference_in_changes_between_members_as_percent_of_their_mean_size": 10.1}}}, {"quantity": "the segregation energy from the middle to the second layer, in eV for each atom of the first-named dopant", "methods_and_checks": ["Single points, in VASP unless another code is named, on r²SCAN+rVV10 structures that the learned potential PET-MAD searched, at 0 K with static nuclei. One-shot HSE06 is HSE06's energy and levels on r²SCAN+rVV10's orbitals, without self-consistency. Each member is in the lowest form that was found to keep its phase and its dopants' depth, and their sites in those needn't be alike. r²SCAN+rVV10's segregation energies, against 4 estimated from annealed surfaces (Y in ZrO2 and Al2O3, Ca in MgO and Mg in Al2O3): 143% off on average (our mark is 50%), and 3 are too large in size; 4 of 4 have the right sign. This missed our marks. Their trends across dopants, and the solution energies, are unchecked. A search with twice the effort, from another seed, found a lower form, by over 0.05 eV a cell, in 3 of 35 of the dopants' depths that keep their phase. The largest gain was 1.05 eV a cell, or 70% of their mean solution energy."], "members": [{"member": "HfO2", "note": "Its record lists doubts. Both faces are grooved, as each outer plane has only half of its cations, in ridges. The layers here are equal groups of cations in order of height, so the top one is the ridge and half of the plane under it, and the second has the rest of that plane and half of the next. The middle has that one's other half, so a dopant there can lie as near a face as one in the second layer. Depths count from halfway up the ridge.", "r²SCAN+rVV10": -0.45, "r²SCAN": -0.483, "PBEsol": -0.356, "LDA": -0.239, "one-shot HSE06": -0.494}, {"member": "ZrO2", "note": "Its record lists doubts. With the dopants in the top layer, a film of the same atoms with flat faces lies 0.39 eV a cell lower in r²SCAN+rVV10, so the values there hold only while the faces stay grooved. With the dopants in the second layer, a film of the same atoms with flat faces lies 0.69 eV a cell lower in r²SCAN+rVV10, so the values there hold only while the faces stay grooved. Both faces are grooved, as each outer plane has only half of its cations, in ridges. The layers here are equal groups of cations in order of height, so the top one is the ridge and half of the plane under it, and the second has the rest of that plane and half of the next. The middle has that one's other half, so a dopant there can lie as near a face as one in the second layer. Depths count from halfway up the ridge.", "r²SCAN+rVV10": -0.248, "r²SCAN": -0.269, "PBEsol": -0.1, "LDA": 0.019, "one-shot HSE06": -0.245}, {"member": "Hf0.5Zr0.5O2", "note": "Its record lists doubts. With the dopants in the top layer, a film of the same atoms with flat faces lies 0.54 eV a cell lower in r²SCAN+rVV10, so the values there hold only while the faces stay grooved. With the dopants in the second layer, a film of the same atoms with flat faces lies 0.6 eV a cell lower in r²SCAN+rVV10, so the values there hold only while the faces stay grooved. Both faces are grooved, as each outer plane has only half of its cations, in ridges. The layers here are equal groups of cations in order of height, so the top one is the ridge and half of the plane under it, and the second has the rest of that plane and half of the next. The middle has that one's other half, so a dopant there can lie as near a face as one in the second layer. Depths count from halfway up the ridge.", "r²SCAN+rVV10": -0.353, "r²SCAN": -0.375, "PBEsol": -0.208, "LDA": -0.076, "one-shot HSE06": -0.346}], "agreement": {"margin": 0.03, "all methods": {"on_each_member's_sign": {"agree": 2, "disagree": 0, "too_close_to_tell": 1}, "on_each_pair's_order": {"agree": 3, "disagree": 0}}, "r²SCAN against r²SCAN+rVV10": {"on_each_member's_sign": {"agree": 3, "disagree": 0}, "on_each_pair's_order": {"agree": 3, "disagree": 0}, "mean_difference": -0.0253, "mean_absolute_difference_as_percent_of_the_mean_size": 7.2, "mean_absolute_difference_in_changes_between_members_as_percent_of_their_mean_size": 5.9}, "PBEsol against r²SCAN+rVV10": {"on_each_member's_sign": {"agree": 3, "disagree": 0}, "on_each_pair's_order": {"agree": 3, "disagree": 0}, "mean_difference": 0.129, "mean_absolute_difference_as_percent_of_the_mean_size": 36.8, "mean_absolute_difference_in_changes_between_members_as_percent_of_their_mean_size": 26.7}, "LDA against r²SCAN+rVV10": {"on_each_member's_sign": {"agree": 2, "disagree": 0, "too_close_to_tell": 1}, "on_each_pair's_order": {"agree": 3, "disagree": 0}, "mean_difference": 0.252, "mean_absolute_difference_as_percent_of_the_mean_size": 71.8, "mean_absolute_difference_in_changes_between_members_as_percent_of_their_mean_size": 32.7}, "one-shot HSE06 against r²SCAN+rVV10": {"on_each_member's_sign": {"agree": 3, "disagree": 0}, "on_each_pair's_order": {"agree": 3, "disagree": 0}, "mean_difference": -0.0113, "mean_absolute_difference_as_percent_of_the_mean_size": 5.1, "mean_absolute_difference_in_changes_between_members_as_percent_of_their_mean_size": 25.2}}}, {"quantity": "the segregation energy from the second to the top layer, in eV for each atom of the first-named dopant", "methods_and_checks": ["Single points, in VASP unless another code is named, on r²SCAN+rVV10 structures that the learned potential PET-MAD searched, at 0 K with static nuclei. One-shot HSE06 is HSE06's energy and levels on r²SCAN+rVV10's orbitals, without self-consistency. Each member is in the lowest form that was found to keep its phase and its dopants' depth, and their sites in those needn't be alike. r²SCAN+rVV10's segregation energies, against 4 estimated from annealed surfaces (Y in ZrO2 and Al2O3, Ca in MgO and Mg in Al2O3): 143% off on average (our mark is 50%), and 3 are too large in size; 4 of 4 have the right sign. This missed our marks. Their trends across dopants, and the solution energies, are unchecked. A search with twice the effort, from another seed, found a lower form, by over 0.05 eV a cell, in 3 of 35 of the dopants' depths that keep their phase. The largest gain was 1.05 eV a cell, or 70% of their mean solution energy."], "members": [{"member": "HfO2", "note": "Its record lists doubts. Both faces are grooved, as each outer plane has only half of its cations, in ridges. The layers here are equal groups of cations in order of height, so the top one is the ridge and half of the plane under it, and the second has the rest of that plane and half of the next. The middle has that one's other half, so a dopant there can lie as near a face as one in the second layer. Depths count from halfway up the ridge.", "r²SCAN+rVV10": -0.808, "r²SCAN": -0.708, "PBEsol": -0.751, "LDA": -0.961, "one-shot HSE06": -0.634}, {"member": "ZrO2", "note": "Its record lists doubts. With the dopants in the top layer, a film of the same atoms with flat faces lies 0.39 eV a cell lower in r²SCAN+rVV10, so the values there hold only while the faces stay grooved. With the dopants in the second layer, a film of the same atoms with flat faces lies 0.69 eV a cell lower in r²SCAN+rVV10, so the values there hold only while the faces stay grooved. Both faces are grooved, as each outer plane has only half of its cations, in ridges. The layers here are equal groups of cations in order of height, so the top one is the ridge and half of the plane under it, and the second has the rest of that plane and half of the next. The middle has that one's other half, so a dopant there can lie as near a face as one in the second layer. Depths count from halfway up the ridge.", "r²SCAN+rVV10": -0.742, "r²SCAN": -0.656, "PBEsol": -0.729, "LDA": -0.939, "one-shot HSE06": -0.619}, {"member": "Hf0.5Zr0.5O2", "note": "Its record lists doubts. With the dopants in the top layer, a film of the same atoms with flat faces lies 0.54 eV a cell lower in r²SCAN+rVV10, so the values there hold only while the faces stay grooved. With the dopants in the second layer, a film of the same atoms with flat faces lies 0.6 eV a cell lower in r²SCAN+rVV10, so the values there hold only while the faces stay grooved. Both faces are grooved, as each outer plane has only half of its cations, in ridges. The layers here are equal groups of cations in order of height, so the top one is the ridge and half of the plane under it, and the second has the rest of that plane and half of the next. The middle has that one's other half, so a dopant there can lie as near a face as one in the second layer. Depths count from halfway up the ridge.", "r²SCAN+rVV10": -0.763, "r²SCAN": -0.667, "PBEsol": -0.741, "LDA": -0.947, "one-shot HSE06": -0.617}], "agreement": {"margin": 0.03, "all methods": {"on_each_member's_sign": {"agree": 3, "disagree": 0}, "on_each_pair's_order": {"agree": 0, "disagree": 0, "too_close_to_tell": 3}}, "r²SCAN against r²SCAN+rVV10": {"on_each_member's_sign": {"agree": 3, "disagree": 0}, "on_each_pair's_order": {"agree": 2, "disagree": 0, "too_close_to_tell": 1}, "mean_difference": 0.094, "mean_absolute_difference_as_percent_of_the_mean_size": 12.2, "mean_absolute_difference_in_changes_between_members_as_percent_of_their_mean_size": 21.2}, "PBEsol against r²SCAN+rVV10": {"on_each_member's_sign": {"agree": 3, "disagree": 0}, "on_each_pair's_order": {"agree": 0, "disagree": 0, "too_close_to_tell": 3}, "mean_difference": 0.0307, "mean_absolute_difference_as_percent_of_the_mean_size": 4.0, "mean_absolute_difference_in_changes_between_members_as_percent_of_their_mean_size": 66.7}, "LDA against r²SCAN+rVV10": {"on_each_member's_sign": {"agree": 3, "disagree": 0}, "on_each_pair's_order": {"agree": 0, "disagree": 0, "too_close_to_tell": 3}, "mean_difference": -0.178, "mean_absolute_difference_as_percent_of_the_mean_size": 23.1, "mean_absolute_difference_in_changes_between_members_as_percent_of_their_mean_size": 66.7}, "one-shot HSE06 against r²SCAN+rVV10": {"on_each_member's_sign": {"agree": 3, "disagree": 0}, "on_each_pair's_order": {"agree": 0, "disagree": 0, "too_close_to_tell": 3}, "mean_difference": 0.148, "mean_absolute_difference_as_percent_of_the_mean_size": 19.2, "mean_absolute_difference_in_changes_between_members_as_percent_of_their_mean_size": 77.3}}}, {"quantity": "the solution energy in the middle, against the dopants' and the host's own compounds, in eV for each atom of the first-named dopant", "methods_and_checks": ["Single points, in VASP unless another code is named, on r²SCAN+rVV10 structures that the learned potential PET-MAD searched, at 0 K with static nuclei. One-shot HSE06 is HSE06's energy and levels on r²SCAN+rVV10's orbitals, without self-consistency. Each member is in the lowest form that was found to keep its phase and its dopants' depth, and their sites in those needn't be alike. r²SCAN+rVV10's segregation energies, against 4 estimated from annealed surfaces (Y in ZrO2 and Al2O3, Ca in MgO and Mg in Al2O3): 143% off on average (our mark is 50%), and 3 are too large in size; 4 of 4 have the right sign. This missed our marks. Their trends across dopants, and the solution energies, are unchecked. A search with twice the effort, from another seed, found a lower form, by over 0.05 eV a cell, in 3 of 35 of the dopants' depths that keep their phase. The largest gain was 1.05 eV a cell, or 70% of their mean solution energy."], "members": [{"member": "HfO2", "note": "Its record lists doubts. Both faces are grooved, as each outer plane has only half of its cations, in ridges. The layers here are equal groups of cations in order of height, so the top one is the ridge and half of the plane under it, and the second has the rest of that plane and half of the next. The middle has that one's other half, so a dopant there can lie as near a face as one in the second layer. Depths count from halfway up the ridge.", "r²SCAN+rVV10": 0.657, "r²SCAN": 0.634, "PBEsol": 0.559, "LDA": 0.509, "one-shot HSE06": 0.575}, {"member": "ZrO2", "note": "Its record lists doubts. With the dopants in the top layer, a film of the same atoms with flat faces lies 0.39 eV a cell lower in r²SCAN+rVV10, so the values there hold only while the faces stay grooved. With the dopants in the second layer, a film of the same atoms with flat faces lies 0.69 eV a cell lower in r²SCAN+rVV10, so the values there hold only while the faces stay grooved. Both faces are grooved, as each outer plane has only half of its cations, in ridges. The layers here are equal groups of cations in order of height, so the top one is the ridge and half of the plane under it, and the second has the rest of that plane and half of the next. The middle has that one's other half, so a dopant there can lie as near a face as one in the second layer. Depths count from halfway up the ridge.", "r²SCAN+rVV10": 0.526, "r²SCAN": 0.49, "PBEsol": 0.368, "LDA": 0.333, "one-shot HSE06": 0.389}, {"member": "Hf0.5Zr0.5O2", "note": "Its record lists doubts. With the dopants in the top layer, a film of the same atoms with flat faces lies 0.54 eV a cell lower in r²SCAN+rVV10, so the values there hold only while the faces stay grooved. With the dopants in the second layer, a film of the same atoms with flat faces lies 0.6 eV a cell lower in r²SCAN+rVV10, so the values there hold only while the faces stay grooved. Both faces are grooved, as each outer plane has only half of its cations, in ridges. The layers here are equal groups of cations in order of height, so the top one is the ridge and half of the plane under it, and the second has the rest of that plane and half of the next. The middle has that one's other half, so a dopant there can lie as near a face as one in the second layer. Depths count from halfway up the ridge.", "r²SCAN+rVV10": 0.572, "r²SCAN": 0.539, "PBEsol": 0.424, "LDA": 0.37, "one-shot HSE06": 0.446}], "agreement": {"margin": 0.03, "all methods": {"on_each_member's_sign": {"agree": 3, "disagree": 0}, "on_each_pair's_order": {"agree": 3, "disagree": 0}}, "r²SCAN against r²SCAN+rVV10": {"on_each_member's_sign": {"agree": 3, "disagree": 0}, "on_each_pair's_order": {"agree": 3, "disagree": 0}, "mean_difference": -0.0307, "mean_absolute_difference_as_percent_of_the_mean_size": 5.2, "mean_absolute_difference_in_changes_between_members_as_percent_of_their_mean_size": 9.9}, "PBEsol against r²SCAN+rVV10": {"on_each_member's_sign": {"agree": 3, "disagree": 0}, "on_each_pair's_order": {"agree": 3, "disagree": 0}, "mean_difference": -0.135, "mean_absolute_difference_as_percent_of_the_mean_size": 23.0, "mean_absolute_difference_in_changes_between_members_as_percent_of_their_mean_size": 45.8}, "LDA against r²SCAN+rVV10": {"on_each_member's_sign": {"agree": 3, "disagree": 0}, "on_each_pair's_order": {"agree": 3, "disagree": 0}, "mean_difference": -0.181, "mean_absolute_difference_as_percent_of_the_mean_size": 30.9, "mean_absolute_difference_in_changes_between_members_as_percent_of_their_mean_size": 41.2}, "one-shot HSE06 against r²SCAN+rVV10": {"on_each_member's_sign": {"agree": 3, "disagree": 0}, "on_each_pair's_order": {"agree": 3, "disagree": 0}, "mean_difference": -0.115, "mean_absolute_difference_as_percent_of_the_mean_size": 19.7, "mean_absolute_difference_in_changes_between_members_as_percent_of_their_mean_size": 42.0}}}, {"quantity": "the solution energy in the top layer, against the dopants' and the host's own compounds, in eV for each atom of the first-named dopant", "methods_and_checks": ["Single points, in VASP unless another code is named, on r²SCAN+rVV10 structures that the learned potential PET-MAD searched, at 0 K with static nuclei. One-shot HSE06 is HSE06's energy and levels on r²SCAN+rVV10's orbitals, without self-consistency. Each member is in the lowest form that was found to keep its phase and its dopants' depth, and their sites in those needn't be alike. r²SCAN+rVV10's segregation energies, against 4 estimated from annealed surfaces (Y in ZrO2 and Al2O3, Ca in MgO and Mg in Al2O3): 143% off on average (our mark is 50%), and 3 are too large in size; 4 of 4 have the right sign. This missed our marks. Their trends across dopants, and the solution energies, are unchecked. A search with twice the effort, from another seed, found a lower form, by over 0.05 eV a cell, in 3 of 35 of the dopants' depths that keep their phase. The largest gain was 1.05 eV a cell, or 70% of their mean solution energy."], "members": [{"member": "HfO2", "note": "Its record lists doubts. Both faces are grooved, as each outer plane has only half of its cations, in ridges. The layers here are equal groups of cations in order of height, so the top one is the ridge and half of the plane under it, and the second has the rest of that plane and half of the next. The middle has that one's other half, so a dopant there can lie as near a face as one in the second layer. Depths count from halfway up the ridge.", "r²SCAN+rVV10": -0.602, "r²SCAN": -0.558, "PBEsol": -0.548, "LDA": -0.691, "one-shot HSE06": -0.552}, {"member": "ZrO2", "note": "Its record lists doubts. With the dopants in the top layer, a film of the same atoms with flat faces lies 0.39 eV a cell lower in r²SCAN+rVV10, so the values there hold only while the faces stay grooved. With the dopants in the second layer, a film of the same atoms with flat faces lies 0.69 eV a cell lower in r²SCAN+rVV10, so the values there hold only while the faces stay grooved. Both faces are grooved, as each outer plane has only half of its cations, in ridges. The layers here are equal groups of cations in order of height, so the top one is the ridge and half of the plane under it, and the second has the rest of that plane and half of the next. The middle has that one's other half, so a dopant there can lie as near a face as one in the second layer. Depths count from halfway up the ridge.", "r²SCAN+rVV10": -0.464, "r²SCAN": -0.435, "PBEsol": -0.462, "LDA": -0.587, "one-shot HSE06": -0.475}, {"member": "Hf0.5Zr0.5O2", "note": "Its record lists doubts. With the dopants in the top layer, a film of the same atoms with flat faces lies 0.54 eV a cell lower in r²SCAN+rVV10, so the values there hold only while the faces stay grooved. With the dopants in the second layer, a film of the same atoms with flat faces lies 0.6 eV a cell lower in r²SCAN+rVV10, so the values there hold only while the faces stay grooved. Both faces are grooved, as each outer plane has only half of its cations, in ridges. The layers here are equal groups of cations in order of height, so the top one is the ridge and half of the plane under it, and the second has the rest of that plane and half of the next. The middle has that one's other half, so a dopant there can lie as near a face as one in the second layer. Depths count from halfway up the ridge.", "r²SCAN+rVV10": -0.544, "r²SCAN": -0.503, "PBEsol": -0.525, "LDA": -0.653, "one-shot HSE06": -0.518}], "agreement": {"margin": 0.03, "all methods": {"on_each_member's_sign": {"agree": 3, "disagree": 0}, "on_each_pair's_order": {"agree": 2, "disagree": 0, "too_close_to_tell": 1}}, "r²SCAN against r²SCAN+rVV10": {"on_each_member's_sign": {"agree": 3, "disagree": 0}, "on_each_pair's_order": {"agree": 3, "disagree": 0}, "mean_difference": 0.038, "mean_absolute_difference_as_percent_of_the_mean_size": 7.1, "mean_absolute_difference_in_changes_between_members_as_percent_of_their_mean_size": 10.9}, "PBEsol against r²SCAN+rVV10": {"on_each_member's_sign": {"agree": 3, "disagree": 0}, "on_each_pair's_order": {"agree": 2, "disagree": 0, "too_close_to_tell": 1}, "mean_difference": 0.025, "mean_absolute_difference_as_percent_of_the_mean_size": 4.7, "mean_absolute_difference_in_changes_between_members_as_percent_of_their_mean_size": 37.7}, "LDA against r²SCAN+rVV10": {"on_each_member's_sign": {"agree": 3, "disagree": 0}, "on_each_pair's_order": {"agree": 3, "disagree": 0}, "mean_difference": -0.107, "mean_absolute_difference_as_percent_of_the_mean_size": 19.9, "mean_absolute_difference_in_changes_between_members_as_percent_of_their_mean_size": 24.6}, "one-shot HSE06 against r²SCAN+rVV10": {"on_each_member's_sign": {"agree": 3, "disagree": 0}, "on_each_pair's_order": {"agree": 3, "disagree": 0}, "mean_difference": 0.0217, "mean_absolute_difference_as_percent_of_the_mean_size": 5.4, "mean_absolute_difference_in_changes_between_members_as_percent_of_their_mean_size": 44.2}}}, {"quantity": "the change in the top's vacuum level over the bottom's, with the dopants in the top layer, in eV", "methods_and_checks": ["Single points, in VASP unless another code is named, on r²SCAN+rVV10 structures that the learned potential PET-MAD searched, at 0 K with static nuclei. One-shot HSE06 is HSE06's energy and levels on r²SCAN+rVV10's orbitals, without self-consistency. Each member is in the lowest form that was found to keep its phase and its dopants' depth, and their sites in those needn't be alike. It hasn't been checked against measurements. A search with twice the effort, from another seed, found a lower form, by over 0.05 eV a cell, in 3 of 35 of the dopants' depths that keep their phase. The largest gain was 1.05 eV a cell, or 70% of their mean solution energy. A doped film often has several nearly tied forms, and which is lowest can change the vacuum's step by 1 eV, or as much as its whole size."], "members": [{"member": "HfO2", "note": "Its record lists doubts. Both faces are grooved, as each outer plane has only half of its cations, in ridges. The layers here are equal groups of cations in order of height, so the top one is the ridge and half of the plane under it, and the second has the rest of that plane and half of the next. The middle has that one's other half, so a dopant there can lie as near a face as one in the second layer. Depths count from halfway up the ridge.", "r²SCAN+rVV10": -2.4, "r²SCAN": -2.41, "PBEsol": -2.24, "LDA": -2.26}, {"member": "ZrO2", "note": "Its record lists doubts. With the dopants in the top layer, a film of the same atoms with flat faces lies 0.39 eV a cell lower in r²SCAN+rVV10, so the values there hold only while the faces stay grooved. With the dopants in the second layer, a film of the same atoms with flat faces lies 0.69 eV a cell lower in r²SCAN+rVV10, so the values there hold only while the faces stay grooved. Both faces are grooved, as each outer plane has only half of its cations, in ridges. The layers here are equal groups of cations in order of height, so the top one is the ridge and half of the plane under it, and the second has the rest of that plane and half of the next. The middle has that one's other half, so a dopant there can lie as near a face as one in the second layer. Depths count from halfway up the ridge.", "r²SCAN+rVV10": -2.16, "r²SCAN": -2.17, "PBEsol": -2.02, "LDA": -2.04}, {"member": "Hf0.5Zr0.5O2", "note": "Its record lists doubts. With the dopants in the top layer, a film of the same atoms with flat faces lies 0.54 eV a cell lower in r²SCAN+rVV10, so the values there hold only while the faces stay grooved. With the dopants in the second layer, a film of the same atoms with flat faces lies 0.6 eV a cell lower in r²SCAN+rVV10, so the values there hold only while the faces stay grooved. Both faces are grooved, as each outer plane has only half of its cations, in ridges. The layers here are equal groups of cations in order of height, so the top one is the ridge and half of the plane under it, and the second has the rest of that plane and half of the next. The middle has that one's other half, so a dopant there can lie as near a face as one in the second layer. Depths count from halfway up the ridge.", "r²SCAN+rVV10": -2.28, "r²SCAN": -2.29, "PBEsol": -2.14, "LDA": -2.15}], "agreement": {"margin": 0.05, "all methods": {"on_each_member's_sign": {"agree": 3, "disagree": 0}, "on_each_pair's_order": {"agree": 3, "disagree": 0}}, "r²SCAN against r²SCAN+rVV10": {"on_each_member's_sign": {"agree": 3, "disagree": 0}, "on_each_pair's_order": {"agree": 3, "disagree": 0}, "mean_difference": -0.01, "mean_absolute_difference_as_percent_of_the_mean_size": 0.4, "mean_absolute_difference_in_changes_between_members_as_percent_of_their_mean_size": 0.0}, "PBEsol against r²SCAN+rVV10": {"on_each_member's_sign": {"agree": 3, "disagree": 0}, "on_each_pair's_order": {"agree": 3, "disagree": 0}, "mean_difference": 0.147, "mean_absolute_difference_as_percent_of_the_mean_size": 6.4, "mean_absolute_difference_in_changes_between_members_as_percent_of_their_mean_size": 8.3}, "LDA against r²SCAN+rVV10": {"on_each_member's_sign": {"agree": 3, "disagree": 0}, "on_each_pair's_order": {"agree": 3, "disagree": 0}, "mean_difference": 0.13, "mean_absolute_difference_as_percent_of_the_mean_size": 5.7, "mean_absolute_difference_in_changes_between_members_as_percent_of_their_mean_size": 8.3}}}]}